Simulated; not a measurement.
{"material": "amorphous As₄₀Ge₂₉Te₃₁", "family": "selector and phase-change alloys", "design": {"base": "Ge", "second": "Te", "second_percent": 31, "third": "As", "third_percent": 40, "fourth": null, "fourth_percent": 0}, "nominal_atomic_percent": {"As": 40.0, "Ge": 29.0, "Te": 31.0}, "method": "One cell of this glass, which learned potentials quenched from the melt and DFT then relaxed. One cell's values scatter about the glass's. The melts were cooled under a load, which was chosen to bring six trial glasses near their measured densities. So fast a quench leaves more disorder than a real glass has, and the composition may really crystallise or unmix. VASP then calculated the cells in r²SCAN+rVV10 at one k-point, without spin. A cell counts as relaxed if no force is over 0.15 eV/Å. A learned potential proposes how the ions follow a strain or a field, and directions in which it slides are pinned. That can leave one cell's modulus a fifth too high. The moduli are Voigt's averages, an upper bound. Neighbours are counted within 0.4 Å of the sum of their covalent radii but not across four-membered rings, and their means are over the atoms. The mean bond length averages each kind of bond's median. The formation energy is from the elements' crystals and molecules, whose runs had their own cutoff and k-meshes, with no correction. The electrons' responses are plain r²SCAN's. The spectrum is of independent electrons on a finer mesh, with the empty bands raised by HSE06's shift. Tauc's line is fitted where α is 100,000 to 400,000 per cm. The index is at 1550 nm, from that spectrum alone. The index leaves out the defects' absorption, below the Tauc gap or under 0.25 eV in r²SCAN. A nearly gapless cell's index can be a fifth from the others'.", "check_against_measurements": {"summary": "Against measurements on chalcogenide films and glasses, this method's mean error, and its root-mean-square error in a change, were: density 3% low and 4% (32 cases, and 1 with no value); Young's modulus 14% low and 20% (32 cases); index 7% high and 11% (18 cases); dielectric constant κ 4% high and 24% (8 cases, and 2 with no value); Tauc gap 22% low and 29% (27 cases). Over amorphous materials of all sorts, they were 1% high and 2% for 50 bond lengths, and 1% high and 13% for 53 coordination numbers. Between like materials the Tauc gap did no better than predicting no change. There were too few cases to judge dielectric constant κ. No formation energy or thermal conductivity was compared.", "properties": {"density": {"bar": "met", "least_change_taken_as_resolved": "10%"}, "Young's modulus": {"bar": "missed, with an error in a change of 20%, against a bar of 13% and 44% for predicting no change", "least_change_taken_as_resolved": "22%"}, "refractive index": {"bar": "missed, with an error in a change of 11%, against a bar of 3.5% and 22% for predicting no change", "least_change_taken_as_resolved": "13%"}, "mean bond length": {"bar": "missed, with an error in a change of 2.7% among films, against a bar of 2% and 22% for predicting no change", "least_change_taken_as_resolved": "4%"}, "mean coordination number": {"bar": "missed, with an error in a change of 13% (15% among films), against a bar of 10% and 69% for predicting no change", "least_change_taken_as_resolved": "17%"}}, "failed": {"Tauc gap, between like materials": "an error in a change of 29%, against a bar of 9% and 24% for predicting no change"}}, "atoms_in_the_cell": {"As": 40, "Ge": 29, "Te": 31}, "density_g_per_cm3": 5.288, "youngs_modulus_gpa": 33.867, "mean_coordination": 3.0, "mean_bond_length_angstrom": 2.576, "formation_energy_ev_per_atom": 0.094, "refractive_index": 5.028, "tauc_gap_ev": 0.335, "bulk_modulus_gpa": 24.639, "shear_modulus_gpa": 13.324, "hse06_gap_between_levels_at_gamma_ev": 0.694, "failures": ["It gave no response to a field. Its ε∞ was very uneven or far too large, as a level in the gap can make it, and is left out."], "structure_from_the_learned_potential": {"cubic_cell_side_angstrom": 14.215, "positions_angstrom": {"As": [[4.236, 4.221, 2.356], [12.961, 4.472, 4.829], [12.738, 9.729, 1.915], [11.558, 6.8, 9.486], [2.421, 11.389, 11.691], [3.868, 6.125, 0.811], [7.82, 7.067, 11.223], [0.236, 1.826, 4.594], [5.708, 8.041, 10.154], [1.44, 13.749, 4.546], [13.309, 9.62, 13.65], [3.455, 0.668, 3.526], [0.417, 4.802, 0.659], [11.608, 8.658, 5.409], [13.983, 13.956, 13.154], [3.19, 0.167, 1.14], [10.84, 6.367, 2.904], [10.617, 0.879, 13.528], [2.498, 0.755, 10.729], [11.811, 13.016, 13.864], [7.512, 5.799, 0.726], [8.96, 13.176, 9.415], [1.525, 7.928, 9.702], [1.924, 3.189, 7.464], [0.645, 5.756, 10.599], [4.622, 7.972, 12.352], [12.605, 3.3, 0.685], [8.341, 4.773, 8.468], [10.575, 4.041, 1.941], [11.475, 13.489, 9.664], [8.505, 1.32, 10.104], [8.47, 4.687, 10.934], [1.151, 8.309, 13.852], [2.939, 4.948, 11.15], [10.641, 5.355, 7.746], [5.375, 7.709, 2.131], [9.129, 4.071, 14.132], [5.293, 9.355, 5.738], [8.828, 2.431, 7.855], [5.618, 5.466, 13.369]], "Ge": [[10.771, 1.169, 11.072], [0.064, 11.606, 12.482], [8.427, 12.392, 11.713], [2.375, 8.945, 11.83], [3.505, 2.548, 0.677], [6.251, 9.512, 13.428], [13.421, 4.007, 7.306], [10.641, 3.49, 5.559], [9.588, 8.251, 9.931], [3.651, 13.765, 8.871], [11.981, 12.056, 11.573], [13.218, 6.902, 4.83], [9.899, 7.245, 6.365], [5.058, 13.168, 4.306], [8.374, 14.065, 13.66], [7.713, 2.053, 0.535], [10.887, 5.182, 11.175], [0.708, 0.038, 1.168], [6.505, 14.15, 6.158], [13.283, 9.251, 7.154], [13.376, 1.609, 2.366], [6.428, 2.241, 7.127], [9.643, 1.533, 4.129], [3.181, 5.04, 6.188], [2.987, 2.954, 9.675], [6.305, 11.693, 2.641], [8.438, 7.895, 13.686], [14.179, 12.074, 8.947], [14.184, 6.317, 12.963]], "Te": [[5.718, 4.273, 5.703], [7.366, 9.902, 4.23], [6.021, 11.445, 11.648], [0.269, 0.589, 9.428], [2.592, 11.283, 8.998], [10.184, 8.703, 1.818], [8.677, 6.041, 4.363], [3.52, 11.33, 5.357], [0.704, 12.103, 2.558], [12.436, 3.145, 10.697], [6.072, 12.766, 8.349], [13.353, 9.395, 9.827], [3.136, 0.99, 6.701], [3.945, 7.552, 4.299], [0.046, 7.649, 2.538], [4.086, 6.305, 9.05], [8.531, 9.057, 7.707], [13.589, 11.702, 6.394], [11.335, 0.02, 2.744], [10.054, 10.173, 11.828], [4.535, 10.165, 1.178], [7.198, 1.991, 3.078], [11.558, 6.653, 13.216], [1.516, 3.022, 13.243], [12.457, 1.548, 6.494], [8.56, 12.207, 1.352], [5.567, 2.636, 13.287], [0.918, 7.465, 6.602], [2.021, 4.338, 3.73], [5.54, 2.509, 9.583], [9.041, 13.71, 5.787]]}}, "structure_relaxed_by_dft": {"cubic_cell_side_angstrom": 14.169, "positions_angstrom": {"As": [[4.256, 4.263, 2.438], [12.874, 4.615, 4.679], [12.986, 10.224, 1.922], [11.577, 6.615, 9.337], [2.548, 11.343, 11.647], [3.76, 6.136, 0.859], [7.933, 6.746, 11.385], [0.208, 1.976, 4.558], [5.984, 7.976, 10.29], [1.337, 13.843, 4.693], [13.46, 9.729, 13.673], [3.352, 0.714, 3.556], [0.371, 4.787, 0.743], [11.436, 8.778, 5.449], [13.868, 13.928, 13.038], [3.127, 0.17, 1.153], [10.683, 6.553, 2.862], [10.508, 0.852, 13.397], [2.474, 0.753, 10.678], [11.716, 12.963, 13.799], [7.37, 5.808, 0.963], [8.951, 12.966, 9.248], [1.513, 7.856, 9.728], [1.915, 3.148, 7.468], [0.771, 5.68, 10.627], [4.744, 7.991, 12.404], [12.487, 3.321, 0.677], [8.357, 4.589, 8.397], [10.504, 4.149, 1.993], [11.447, 13.282, 9.592], [8.552, 1.156, 9.895], [8.542, 4.402, 10.826], [1.308, 8.319, 13.843], [3.121, 4.996, 11.067], [10.63, 5.215, 7.584], [5.224, 7.816, 2.138], [9.035, 4.258, 14.167], [5.262, 9.396, 5.785], [8.882, 2.276, 7.685], [5.586, 5.49, 13.419]], "Ge": [[10.828, 1.049, 10.949], [0.092, 11.613, 12.232], [8.449, 12.286, 11.639], [2.513, 8.89, 11.793], [3.512, 2.573, 0.752], [6.141, 9.712, 13.606], [13.279, 4.255, 7.165], [10.568, 3.53, 5.327], [9.592, 7.954, 9.947], [3.727, 13.672, 8.84], [11.79, 11.862, 11.542], [13.036, 7.067, 4.721], [9.824, 7.164, 6.289], [4.964, 13.137, 4.265], [8.127, 14.113, 13.464], [7.78, 2.102, 0.626], [10.983, 4.996, 11.068], [0.647, 0.006, 1.105], [6.53, 14.012, 6.036], [13.196, 9.194, 7.201], [13.282, 1.581, 2.327], [6.443, 2.134, 7.055], [9.54, 1.448, 4.06], [3.219, 4.978, 6.292], [3.094, 2.952, 9.627], [6.168, 11.706, 2.583], [8.183, 7.972, 13.932], [14.144, 12.009, 9.076], [0.064, 6.328, 12.971]], "Te": [[5.74, 4.241, 5.72], [7.251, 9.921, 4.172], [5.869, 11.602, 11.778], [0.331, 0.626, 9.249], [2.625, 11.194, 9.003], [9.994, 8.779, 1.638], [8.487, 6.126, 4.275], [3.429, 11.266, 5.312], [0.899, 11.942, 2.485], [12.574, 2.99, 10.551], [6.063, 12.55, 8.148], [13.406, 9.227, 9.937], [3.121, 0.939, 6.67], [3.992, 7.474, 4.403], [14.168, 7.924, 2.531], [4.373, 6.33, 9.02], [8.331, 8.713, 7.776], [13.632, 11.645, 6.441], [11.302, 14.081, 2.742], [9.872, 9.956, 11.75], [4.191, 10.209, 1.282], [7.044, 1.976, 3.127], [11.604, 6.632, 13.051], [1.554, 3.107, 13.264], [12.382, 1.69, 6.415], [8.377, 12.274, 1.274], [5.587, 2.636, 13.3], [0.773, 7.332, 6.585], [2.039, 4.523, 3.798], [5.602, 2.314, 9.55], [9.046, 13.492, 5.621]]}}, "run_times": ["melt and quench on a learned NEP in LAMMPS, and an anneal on PET-MAD-S 1.6, 6 runs (100 atoms): 694 to 1,064 s each on 4 vCPUs (AMD EPYC, Intel Xeon).", "r²SCAN+rVV10 relaxation in VASP, 6 runs (100 atoms): 718 to 1,250 s each on 16 vCPUs (AMD EPYC).", "r²SCAN response to a field in VASP, 4 runs (100 atoms): 1,714 to 3,455 s each on 16 vCPUs (AMD EPYC, Intel Xeon).", "r²SCAN+rVV10 force constants in VASP, 4 runs (100 atoms): 409 to 916 s each on 16 vCPUs (AMD EPYC, Intel Xeon).", "r²SCAN+rVV10 elastic constants in VASP, 6 runs (100 atoms): 575 to 1,473 s each on 16 vCPUs (AMD EPYC, Intel Xeon).", "HSE06 levels in VASP, 4 runs (100 atoms): 156 to 372 s each on 16 vCPUs (AMD EPYC, Intel Xeon).", "r²SCAN optical spectrum in VASP, 4 runs (100 atoms): 535 to 747 s each on 16 vCPUs (AMD EPYC)."]}